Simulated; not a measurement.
{"property": "binding of a point defect to a dislocation", "host": "GaAs", "host_structure": "zinc-blende", "dislocation": "perfect 60° dislocation", "burgers_vector": "1/2⟨110⟩, 4.01 Å long", "line": "⟨110⟩", "glide_plane": "{111}", "core": "Ga core", "form": "glide set, with a 5/7 ring and a single period (rings as seen along the line)", "defect": "Fe in place of Ga", "series": ["Substitutes for Ga, and its vacancy, at the perfect 60° dislocation (Ga core) in GaAs, by defect", "Fe in place of Ga at the dislocations of GaAs, by dislocation"], "definition": "The defect's energy in the perfect crystal less that at its best place found at the core, each over the same cell without it, so that a positive value means attraction. The defect is defined by the atoms added and removed, and may take any shape. The main value has the Fermi level at the middle of each method's own gap, and on each side the charge that HSE06 makes stable there, among those found. The cores' own bands keep their filling.", "cell": "A periodic cell of 576 atoms, 16.0 Å long along the line, has two straight dislocations of opposite sign. Each lies 20 Å from the nearest other, and the cell was strained to cancel its mean stress, except along the line. They were begun undissociated, and the cell is too small for widely split partials. The two cores are chemically unlike, and can carry opposite charges, which shifts each one's electrostatic potential. One dislocation takes the defect.", "method": "Plane-wave PAW DFT in our DFT code, at 0 K, with no vibrations or spin–orbit coupling. Every run has a cutoff of 330 eV (the middle of its fade, and below the program's default for many elements), with our DFT code's larger frozen core for As, and Gaussian smearing of 0.01 eV. r²SCAN relaxed the structures, at its own lattice. The values in HSE06 and a dielectric-dependent r²SCAN hybrid (8.6% exact exchange, which is 1/ε∞ in r²SCAN) are single points on those. Each supercell's energy follows our DFT code's search for lower electronic states, magnetic ones included. The reference is a perfect supercell of 576 atoms with the same length along the line. Forces are under 0.02 eV/Å, at the k-point (¼, ¼, ¼). Charged cells have Kumagai and Oba's correction, with r²SCAN's static permittivity (a mean of 13.7), and the two cells are aligned by the potential at the atoms farthest from the cores. A charge counts only where our own test finds its carriers bound to the defect, and not spread through the cell or along a core. A carrier that only a hybrid's own relaxation would trap is missed.", "search": "At the core the learned potential PET-OMat made 56 relaxations, from unlike sites and from random leaps. At each charge of the main search another learned potential relaxed 36 starts. DFT relaxed 18 structures: the lowest of those and some sites picked for their strain or bonding, and at other charges its own lowest and some with a bond opened. The perfect crystal was searched likewise, with 4 in DFT.", "known_errors": "This kind of calculation missed its small check against measurements. In Si, r²SCAN binds neutral O 44% and neutral B 90% more strongly than measured, and neutral Au 53% more weakly, though measurements average over sites. A weaker check of sites, mostly against images of nitride alloys, passed with 9 of 10: in eight cases in GaN, AlN and diamond (four from one experiment) r²SCAN puts the solute on the observed side of the core, as its size alone would, and in GaN it picks the dislocation that gathers more Al, but not the one that gathers more Mg. Binding energies in other hosts, and the charge levels, are unchecked. In 15 repeats, a cell with 1.8 times the atoms changed r²SCAN's binding by 0.025 eV (3%) on average, and by up to 0.08 eV (20%) for a charged dopant in GaAs. In 5, a longer line changed it by 0.016 eV (1%) on average. In 29 random cases, two searches from different seeds, one twice as wide and neither with exchanges of atoms, gave main values within 0.05 eV in 25. For a vacancy and an interstitial in SiC they differed by 0.6 and 0.7 eV (19 and 66%). In 6 cases the energy at some charge differed by over 0.1 eV, so the other charges and the levels are less sure. On 67 bindings in 14 semiconductors, r²SCAN in VASP differed by 0.024 eV (2%) on average, and at most by 0.18 eV (43%), for Cu in InP. That leaves out five in which VASP ended in another spin state, and those in which it gave no value. In 58 tests of r²SCAN, PBEsol and RPBE on small cells, these settings gave forces within 0.5% of those at 600 eV with the default cores.", "doubts": ["A charged defect's binding here includes the electrostatic potential of a charged line, which depends on the distance to the other core, and in a real crystal on its screening."], "charge": {"at_the_core": -1, "in_the_perfect_crystal": -1}, "binding_energy_eV": {"r²SCAN": 0.45, "HSE06": 0.53, "dielectric-dependent r²SCAN hybrid": 0.49}, "agreement": "All find attraction. They span 0.08 eV, or 16% of their mean size.", "by_charge": {"+1": {"r²SCAN at the core": "3 As + 3 Ga at 2.41–2.89 Å, 4.0 μB", "r²SCAN in the perfect crystal": "leaves holes in a band"}, "0": {"r²SCAN at the core": "3 As + 3 Ga at 2.45–2.86 Å, 3.0 μB", "r²SCAN in the perfect crystal": "4 As at 2.43 Å, 5.0 μB", "binding_eV": {"r²SCAN": 0.23, "HSE06": 0.42}}, "−1": {"r²SCAN at the core": "4 As at 2.45–2.55 Å, 4.0 μB", "r²SCAN in the perfect crystal": "4 As at 2.42 Å, 4.0 μB", "binding_eV": {"r²SCAN": 0.45, "HSE06": 0.53}}, "−2": {"r²SCAN at the core": "leaves electrons in a band", "r²SCAN in the perfect crystal": "4 As at 2.37 Å, 3.0 μB, and metastable, as freeing carriers to a band gains 0.41 eV"}}, "charge_levels": {"about": "Transitions between the charges that count, in eV above the perfect crystal's valence edge, so with no shallow, hydrogen-like ones. HSE06 has only the charges that r²SCAN makes stable, or nearly so, in or near its gap, at the core or in the crystal. The core's are given only within the window in which the clean core stays neutral, as judged by the clean array's bands and by opening or forming a bond to trap two carriers, with like trials of one.", "r²SCAN": {"crystal's_gap": 0.96, "in_the_perfect_crystal": {"0/−1": 0.48}, "window": [0.16, 0.72], "at_the_core": {"0/−1": 0.27}, "binding_eV_with_the_Fermi_level_at_the_window's_ends": [0.23, 0.45]}, "HSE06": {"crystal's_gap": 1.36, "in_the_perfect_crystal": {"0/−1": 0.36}, "window": [0.17, 1.08], "at_the_core": {"+1/−1": 0.27}, "binding_eV_with_the_Fermi_level_at_the_window's_ends": [0.53, 0.53]}}, "by_place": {"about": "r²SCAN's binding at each unlike place that it relaxed, with the charge 0 there and in the perfect crystal.", "columns": ["x from the core's middle (Å)", "y", "the clean site's volume (% over the crystal's)", "nearest atoms", "binding (eV)"], "rows": [[0.4, 0.7, 16.6, "3 As + 3 Ga at 2.45–2.86 Å, with 3 μB, for 5 in the crystal", 0.23], [-1.6, 3.9, -6.4, "4 As at 2.38–2.40 Å", 0.21], [2.4, -2.6, 10.3, "4 As at 2.45–2.59 Å", 0.15], [-1.4, -2.7, 8.7, "4 As at 2.46–2.55 Å", 0.11], [1.8, 4.0, -6.6, "4 As at 2.37–2.40 Å", 0.02], [-9.5, -9.4, 0.2, "4 As at 2.42–2.43 Å", 0.01, "between the dislocations"], [2.3, 0.8, -1.6, "3 As + 1 Ga at 2.37–2.47 Å", -0.09]]}, "structures_in_r²SCAN": {"about": "Of the main states. Atoms are given in Å from the guest, with z along the line, and at the core y normal to {111}. The crystal's nearest neighbours are 2.45 Å apart. A Löwdin charge depends on its basis, and suits only a comparison of the two places.", "clean_core": {"period_ang": 4.01, "in_8.02_ang_of_line": {"rings_of_3_4_5_or_7_atoms": {"5": 2, "7": 6}, "atoms_without_their_four_usual_neighbours": {"Ga bonded to 2 As and 1 Ga": 2, "Ga bonded to 3 As and 1 Ga": 2}}, "shortest_and_longest_bonds_ang": {"Ga–As": [2.38, 2.65], "Ga–Ga": [2.42, 2.42]}, "least_and_greatest_bond_angle_deg": [93, 143]}, "at_the_core": {"ang_from_the_core's_middle": 3.1, "side": "away from the extra half-plane (stretched)", "clean_site's_Voronoi_volume_percent_over_the_crystal's": 8.7, "clean_site's_neighbours": {"As": 4}, "electron's_potential_energy_at_the_clean_site_over_the_far_atoms'_eV": -0.25, "nearest_atoms": "4 As at 2.45–2.55 Å", "ang_off_its_site": 0.05, "host_atoms_that_moved_over_0.3_bonds": 0, "Lowdin_charge_e": 0.96, "moment_added_to_the_cell_muB": 4.0, "guest's_Hirshfeld_moment_muB": 3.39, "charge_correction_eV": 0.05, "atoms": ["Fe 0.00 0.00 0.00", "As 1.37 -0.68 -1.92", "As -2.33 -0.86 -0.11", "As -0.74 2.35 -0.41", "As 1.41 -0.70 2.01", "Ga 1.25 3.61 -0.09", "Ga 0.01 -0.05 3.93", "Ga 1.35 -3.21 -1.89", "Ga 0.02 -0.04 -4.00", "Ga -2.24 -3.34 0.02", "Ga -1.93 3.25 1.53", "Ga -3.65 -0.14 1.82", "Ga 1.36 -3.22 2.13", "Ga -3.64 -0.14 -2.12", "Ga 3.87 -0.02 -1.69", "As -0.69 2.37 3.59"]}, "in_the_perfect_crystal": {"nearest_atoms": "4 As at 2.42 Å", "ang_off_its_site": 0.0, "host_atoms_that_moved_over_0.3_bonds": 0, "Lowdin_charge_e": 0.96, "moment_added_to_the_cell_muB": 4.0, "guest's_Hirshfeld_moment_muB": 3.33, "charge_correction_eV": 0.05, "atoms": ["Fe 0.00 0.00 0.00", "As 1.15 -0.81 1.97", "As -0.01 2.42 0.00", "As -2.29 -0.80 0.00", "As 1.15 -0.81 -1.97", "Ga 0.02 -0.02 3.98", "Ga -2.32 -3.24 0.00", "Ga 2.28 3.26 0.00", "Ga 0.03 -0.02 -3.98", "Ga -3.47 -0.02 1.97", "Ga -1.14 3.28 1.97", "Ga -3.47 -0.02 -1.98", "Ga -1.14 3.28 -1.98", "Ga 3.45 -0.02 2.01", "Ga 1.17 -3.25 2.01", "Ga 3.45 -0.02 -2.02", "Ga 1.17 -3.24 -2.02"]}}, "run_times": ["r²SCAN relaxation of the host alone in the dipole's cell, with a search for lower electronic states, in our DFT code (576 atoms): 45 s on one H200.", "a search of a defect's sites and shapes, with the learned potential PET-OMat, 2 runs (576 atoms): 202 to 261 s each on 16 vCPUs (AMD EPYC).", "r²SCAN relaxation of the defect in the dipole's cell, with a search for lower electronic states, in our DFT code, 18 runs (576 atoms): 103 to 256 s each on one H100.", "relaxations with a learned potential, and not DFT, 8 runs (576 atoms): 3 to 7 s each on one shared H100.", "r²SCAN relaxation of the host after the guest has left, in the dipole's cell, with a search for lower electronic states, in our DFT code, 3 runs (576 atoms): 51 to 75 s each on one H100.", "HSE06 single point of the defect in the dipole's cell, with a search for lower electronic states, in our DFT code, 4 runs (576 atoms): 428 to 732 s each on one H100.", "HSE06 single point of the host alone in the dipole's cell, with a search for lower electronic states, in our DFT code (576 atoms): 92 s on one H200.", "r²SCAN relaxation of carriers that the clean core traps, in the dipole's cell, with a search for lower electronic states, in our DFT code, 5 runs (576 atoms): 67 to 129 s each on one H100.", "r²SCAN relaxation of carriers that the clean core traps, in the dipole's cell, with a search for lower electronic states, in our DFT code (576 atoms): 73 s on one H200.", "dielectric-dependent r²SCAN hybrid single point of the defect in the dipole's cell, with a search for lower electronic states, in our DFT code (576 atoms): 562 s on one H100.", "dielectric-dependent r²SCAN hybrid single point of the host alone in the dipole's cell, with a search for lower electronic states, in our DFT code (576 atoms): 111 s on one H200.", "r²SCAN relaxation of the host alone in the perfect supercell, with a search for lower electronic states, in our DFT code (576 atoms): 41 s on one H100.", "r²SCAN relaxation of the defect in the perfect supercell, with a search for lower electronic states, in our DFT code, 3 runs (576 atoms): 116 to 162 s each on one H200.", "r²SCAN relaxation of the defect in the perfect supercell, with a search for lower electronic states, in our DFT code (576 atoms): 129 s on one H100.", "HSE06 single point of the defect in the perfect supercell, with a search for lower electronic states, in our DFT code, 2 runs (576 atoms): 608 to 630 s each on one H200.", "HSE06 single point of the host alone in the perfect supercell, with a search for lower electronic states, in our DFT code (576 atoms): 87 s on one H200.", "dielectric-dependent r²SCAN hybrid single point of the defect in the perfect supercell, with a search for lower electronic states, in our DFT code (576 atoms): 501 s on one H200.", "dielectric-dependent r²SCAN hybrid single point of the host alone in the perfect supercell, with a search for lower electronic states, in our DFT code (576 atoms): 114 s on one H200."]}